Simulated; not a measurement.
{"formula": "UNiSi", "space_group": "Pnma", "property": "relaxed structure and formation energy", "method": {"name": "r²SCAN", "program": "dft", "known_error": "On compounds of Pa to Cm in our tests, with or without rVV10, it missed over 50 measured formation enthalpies by 0.07 to 0.08 eV per atom and 147 volumes by 2.2% on average."}, "notes": ["The hull is built from a list of measured and predicted phases of these elements, in the same method. Most of those were relaxed by a learned potential and then loosely by DFT, which in a few left the potential's cell as it was.", "In our tests the cohesive energies of 22 transition metals missed by 0.4 eV per atom on average, and a compound carries its elements' errors in proportion.", "In our tests the cohesive energies of Th to Cm missed by up to 1 eV per atom.", "The states at the Fermi level are averaged over about 0.1 eV.", "A partly filled 5f shell has several states in r²SCAN, and a calculation can end in one that is up to 0.1 eV per atom above the lowest, with another gap and another ranking of the magnetic orders. In our tests, r²SCAN's volumes for metals with moments on uranium ran from 4% too small to 7% too large.", "The moments on uranium are the spins alone, without the orbital moment, which opposes the spin and is usually as large or larger. The real moments on uranium, and their order, may be quite different, and in many such metals they vanish.", "Uranium has no stable isotope, so this crystal is radioactive.", "DFT can miss strong correlation in the 5f bands of uranium, so the real states at the Fermi level may be quite different.", "r²SCAN can give a metal moments that are too large, or that the real one lacks, and can choose the wrong order."], "caution": "Some of these results are doubtful; see the notes after them.", "values": {"formation_energy_eV_per_atom": -0.554, "energy_above_hull_meV_per_atom": 31, "cohesive_energy_eV_per_atom": 5.48, "band_gap_eV": 0.0, "states_at_fermi_level_per_eV_per_atom": 0.67, "unenhanced_sommerfeld_coefficient_mJ_per_K2_per_mol_of_atoms": 1.59, "density_g_per_cm3": 10.64, "volume_Å3_per_atom": 16.89, "magnetic_order": "antiferromagnetic", "kind_of_order_is_decided_in_this_method": true, "net_moment_μB_per_formula_unit": 0.0, "formation_energy_with_spin_orbit_eV_per_atom": -0.574, "band_gap_with_spin_orbit_eV": 0.0, "states_at_fermi_level_with_spin_orbit_per_eV_per_atom": 0.71, "dimensions_of_bonding": 3, "is_polar": false, "nearest_neighbours_Å": {"Ni–Si": 2.39, "U–Ni": 2.82}, "neighbours": {"U": "6 Ni at 2.82 to 3.25 Å, 6 Si at 2.94 to 3.07 Å and 4 U (2 at 3.44 and 2 at 3.60 Å)", "Ni": "4 Si (1 at 2.39, 2 at 2.42 and 1 at 2.65 Å) and 6 U at 2.82 to 3.25 Å", "Si": "4 Ni (1 at 2.39, 2 at 2.42 and 1 at 2.65 Å) and 6 U at 2.94 to 3.07 Å"}, "shortest_distances_of_other_pairs_Å": {"Ni–Ni": 3.54, "Si–Si": 3.63}, "lowest_mixture_of_other_formulas": [{"formula": "UNi2Si2", "space_group": "P4/nmm", "share_of_atoms": 0.833, "formation_energy_eV_per_atom": -0.702, "structure_is_by_analogy": true}, {"formula": "U", "share_of_atoms": 0.167}], "energy_above_that_mixture_meV_per_atom": 31}, "structure": {"cell": {"a": 7.044, "b": 4.195, "c": 6.861}, "sites": [["U", "4c", 0.0201, 0.25, 0.1972], ["Ni", "4c", 0.3139, 0.25, 0.9179], ["Si", "4c", 0.1894, 0.25, 0.5936]], "relaxed_in": "r²SCAN", "before_relaxation": {"source": "a calculated one from the Materials Project", "left_out_as_compressed": true, "compared_with": "the relaxed cell, which is over 3% larger"}}, "notes_on_the_results": {"notes": ["A learned potential took the first steps in at least one of the crystal's relaxations, and DFT finished the one that gave this structure. No distortion of lower symmetry was looked for, except any that an order of spins or orbitals brings, so the crystal may be unstable against one.", "The values with spin–orbit coupling rest on a further run, with no atom moved and the spins started along c. All the others leave it out. With Pa to Cm we haven't tested the coupling's effect on the formation energy against measurement, and it can differ much between functionals and between programs. The coupling's change in the states at the Fermi level is only rough, above all near a band's edge, since its tetrahedra aren't corrected for the bands' curvature.", "The crystal's relaxation moved far from the starting structure.", "The formation energy is relative to α-U, ferromagnetic fcc Ni and diamond Si.", "The UNi₂Si₂ in the mixture lies 4 meV per atom below a measured form, which is in space group I4/mmm (COD 1537975).", "Another structure of this formula, one from Alexandria in space group P2_1/m, lies 9 meV per atom above the crystal.", "Its starting structure has U atoms only 2.65 Å apart, so it was also relaxed from the more open forms that r²SCAN gives UIrSi and URhSi. Its ground state, which is the lowest of the three, comes from one of those."]}, "run_times": {"relaxation_and_ground_state": ["r²SCAN single point, 66 runs: from 42 s (12 atoms, 224 k-points, light settings) to 31 min (24 atoms, 120 k-points, spin-polarised, light settings) on 4 vCPUs, summing to 8.6 h.", "r²SCAN single point, 34 runs (spin-polarised): from 34 s (12 atoms, 250 k-points, light settings) to 7.8 min (48 atoms, 64 k-points, light settings) on 16 vCPUs, summing to 87 min.", "r²SCAN relaxation, 11 runs (spin-polarised): from 2.7 min (12 atoms, 224 k-points, 7 steps) to 24 min (24 atoms, 96 k-points, 11 steps) on 16 vCPUs, summing to 2.1 h.", "r²SCAN relaxation, 3 runs (12 atoms, spin-polarised): from 11 min (180 k-points, 4 steps) to 46 min (168 k-points, 15 steps) on 4 vCPUs (Intel Xeon), summing to 82 min.", "r²SCAN single point with band energies (24 atoms, 240 k-points, bands at 175 k-points, spin-polarised): 5.7 min on 16 vCPUs (Intel Xeon).", "r²SCAN single point with density of states (24 atoms, 54 k-points, 432-point k-mesh for the density of states, spin-polarised): 3.0 min on 16 vCPUs (Intel Xeon).", "r²SCAN+SOC single point with density of states (24 atoms, 54 k-points, 432-point k-mesh for the density of states): 52 min on 16 vCPUs (Intel Xeon).", "Together these used 114 vCPU-hours."]}}